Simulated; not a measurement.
{"property": "XPS core-level shifts at a defect", "host": "fluorite CaF₂", "formula": "CaF2", "space_group": "Fm-3m", "defect": "an interstitial F next to an interstitial H", "symbol": "F_i–H_i(0)", "charge": 0, "series": ["Core-level shifts of the host's atoms around an interstitial guest next to an interstitial F in fluorite CaF₂"], "method": "Every value is calculated by DFT, and not measured, in the plane-wave PAW program VASP 6.6.1. The cell has 120 sites, on a lattice from r²SCAN in our DFT code, with one mean-value k-point, a cutoff of 410 eV and the PAW files Ca_sv, F and H. The start is the lowest state of this charge in an earlier search of many sites, shapes and spins, in r²SCAN and HSE06. Its relaxation is in the meta-GGA r²SCAN, as a closed shell. That state's bonds, charges and core levels are used to choose at most three atoms, within 5.5 Å of the defect. On that structure, r²SCAN, the screened hybrid HSE06 and the GGA PBEsol give each one's binding energy as the difference of two total energies (ΔSCF), without and with a whole core hole. Its electron leaves the cell, the valence electrons relax, and the atoms and the other core electrons are held. The hole has no spin, and there is no spin–orbit coupling. Such an energy holds a constant of the PAW file, so only its shift is given, from a reference in the same supercell. Our own code aligns each cell with the perfect one by its far atoms' core levels, and takes out the potential of a charged defect's images, as Kumagai and Oba's point charges (Phys. Rev. B 89, 195205) in the crystal's calculated static permittivity. Bader charges are from critic2, with the smooth valence density summed in the whole density's basins, so they can differ from all-electron ones. The warm-ups start from neutral atoms' density, which in a charged cell draws a harmless warning from VASP's mixer (BRMIX).", "definitions": "A positive shift is to a higher binding energy. It's that between two peaks of one sample, with one Fermi level, in the limit of few defects. A defect that moves the Fermi level also moves all the peaks together, which isn't counted. A charged defect's own potential is counted, with no screening by free carriers or by a nearby defect of the other sign. The initial-state part is from the Kohn–Sham core level in the ground state, and the screening part is the rest, which is negative where the electrons screen the hole better than at the reference. The final state is the one that an SCF with a closed shell reached, and there are no satellites, widths or intensities. Few atoms lie beside a dilute defect, so a shift doesn't show that its peak could be seen. A small v is a vacancy.", "lab_check": "This method missed its lab check, whose mark was a mean miss of 25%. On 36 shifts of a host's atom with one or two known bonds changed, r²SCAN's mean miss was 0.63 eV, or 56% of the measured shifts' mean size (59% in HSE06 and 52% in PBEsol). Of the 34 that were measured at 0.3 eV or more, it gave 33 the right sign and 1 almost no shift, but it gave the smaller shift of Si–H in silicon the wrong sign. All are lines of O, C, Si, Ge or As, so no metal's line was checked, and none was measured at a lone defect in a bulk crystal. They are of the same bond at a surface, at an interface or in a film, where its strain, screening and charge differ. Our shift was too large in 13 of the 14 where our defect was charged (mostly O–H), and too small in 15 of the 22 where it was neutral. On 6 shifts between two forms of a guest, mostly in heavily doped or implanted samples, r²SCAN's mean miss was 2.55 eV (89%), with every sign right. Most of that miss is from two shifts in SiO₂ between forms of opposite charge, which it made about 2.5 times too large.", "known_error": "In our tests in r²SCAN, a cell about twice as large moved 35 shifts at 16 charged defects by a mean 0.02 eV (1.5% of their mean size) and at most 0.08, and 12 shifts at 6 neutral ones by a mean 0.04 eV (6%) and at most 0.15, at a deep defect in silicon. A cutoff of 600 eV with harder PAW files for the light elements moved 20 shifts by a mean 0.01 eV (0.7%). Like atoms' core levels in the perfect cells differ by up to 0.04 eV, and mostly by under 0.01, so a shift of under 0.1 eV means little. Searching 61 defects again, with three times the random moves, found a lower state at 7 of their 183 stable charges (4%).", "notes": ["A list of an atom's neighbours stops at twelve or fourteen, and may skip mere contacts, so more atoms can lie within its range of lengths.", "H has no core level."], "lines": [{"line": "F 1s", "atom": "F1", "which": "an F that is bonded to H, and is part of the defect itself, on no site of F's own or sharing one", "neighbours_in_r²SCAN": "1 H at 1.00 Å, 8 F at 2.32 to 2.47 Å and 5 Ca at 2.63 to 2.85 Å", "Bader_charge_in_r²SCAN_e": -0.82, "against": "the line of F in the perfect crystal", "shift_eV": {"r²SCAN": 1.92, "HSE06": 1.92, "PBEsol": 1.81}, "agreement_between_methods": "The three methods agree on the sign. They span 0.11 eV, or 6% of their mean size.", "parts_in_r²SCAN_eV": {"initial_state": 1.47, "screening": 0.45}, "alignment_and_images_included_in_r²SCAN_eV": 0.07, "reference_sites_in_r²SCAN": [{"neighbours": "4 Ca at 2.35 Å", "Bader_charge_e": -0.85}]}, {"line": "Ca 2p", "atom": "Ca8", "which": "of the Ca at and around the defect, the one with the largest initial-state shift, which is on or near a site of its own, 2.4 Å from the nearest part of the defect", "neighbours_in_r²SCAN": "9 F at 2.29 to 2.85 Å and 1 H at 2.43 Å", "Bader_charge_in_r²SCAN_e": 1.69, "against": "the line of Ca in the perfect crystal", "shift_eV": {"r²SCAN": 0.23, "HSE06": 0.24, "PBEsol": 0.21}, "agreement_between_methods": "The three methods agree on the sign. They span 0.03 eV, or 13% of their mean size.", "parts_in_r²SCAN_eV": {"initial_state": 0.28, "screening": -0.05}, "alignment_and_images_included_in_r²SCAN_eV": 0.07, "reference_sites_in_r²SCAN": [{"neighbours": "8 F at 2.35 Å", "Bader_charge_e": 1.69}]}], "structure_in_r²SCAN": {"shape": "One F lies between the sites, with 1 H at 1.00 Å, 8 F at 2.32 to 2.47 Å and 3 Ca at 2.63 to 2.64 Å. One H lies between the sites, with 1 F at 1.00 Å. Those two atoms are 1.00 Å apart.", "largest_force_eV_per_Å": 0.02, "triplet_above_the_closed_shell_at_this_structure_and_k_point_eV": 8.37, "nearest_and_most_shifted_atoms": {"columns": "atom, x, y and z (Å from the defect's middle), Bader charge (e), and initial-state shift (eV; Ca 2p and F 1s) from its own site in the perfect crystal, or for one of the defect's own atoms from its reference", "rows": ["F1 -0.288 -0.288 -0.288 -0.82 +1.47", "H2 0.288 0.288 0.288 +0.75 –", "F3 1.052 1.050 1.050 -0.82 +1.13", "F4 -1.632 1.178 1.175 -0.84 -0.06", "F5 1.177 -1.633 1.176 -0.84 -0.06", "F6 1.177 1.177 -1.633 -0.84 -0.06", "F7 -1.677 -1.672 -1.673 -0.84 -0.09", "Ca8 2.557 -0.326 -0.326 +1.69 +0.28", "Ca9 -0.326 -0.328 2.557 +1.69 +0.27", "Ca10 -0.326 2.557 -0.328 +1.69 +0.27", "F11 -1.673 1.207 -1.682 -0.84 -0.05", "F12 -1.674 -1.681 1.207 -0.84 -0.04", "F13 1.208 -1.679 -1.678 -0.84 -0.05", "Ca14 -2.921 -0.252 -0.251 +1.70 +0.19", "Ca15 -0.252 -0.252 -2.924 +1.70 +0.19", "Ca16 -0.253 -2.924 -0.252 +1.70 +0.20"]}, "primitive_cell_Å": ["2.7193 -2.7193 0.0000", "-2.7193 0.0000 -2.7193", "2.7193 2.7193 0.0000"], "supercell_matrix": [[-4, -3, -1], [-2, 2, 1], [-2, -3, -4]], "nearest_image_Å": 12.8}, "run_times": ["r²SCAN relaxation in VASP, with core levels and a triplet's single point (122 atoms): 436 s on 16 vCPUs (AMD EPYC).", "r²SCAN relaxation of the perfect cell in VASP, with core levels (120 atoms): 213 s on 16 vCPUs (AMD EPYC).", "r²SCAN single point in VASP, and its Bader charges in critic2, 2 runs (120 to 122 atoms): 198 to 225 s each on 16 vCPUs (Intel Xeon).", "r²SCAN single points without a core hole and with each, in VASP, from a semilocal warm-up, 3 runs (120 to 122 atoms): 444 to 632 s each on 16 vCPUs (AMD EPYC, Intel Xeon).", "HSE06 single point without a core hole, in VASP, from a semilocal warm-up, 2 runs (120 to 122 atoms): 835 to 981 s each on 16 vCPUs (AMD EPYC, Intel Xeon).", "HSE06 single point with a core hole, in VASP, from a semilocal warm-up, 4 runs (120 to 122 atoms): 529 to 835 s each on 16 vCPUs (AMD EPYC, Intel Xeon).", "PBEsol single points without a core hole and with each, in VASP, from a semilocal warm-up, 3 runs (120 to 122 atoms): 162 to 355 s each on 16 vCPUs (AMD EPYC, Intel Xeon).", "PBEsol single point without a core hole, in VASP, from a semilocal warm-up (120 atoms): 163 s on 16 vCPUs (AMD EPYC)."]}